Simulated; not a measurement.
{"formula": "CuP2Se", "space_group": "Pbca", "property": "one free layer's structure and bands, and the energy to peel it off the crystal", "method": {"name": "r²SCAN+rVV10, with HSE06 for the gap that is marked so", "program": "dft", "known_error": "In our tests its exfoliation energies lay within the wide scatter of measurements for three crystals and 35% under the one measurement for a fourth, the gaps of 11 monolayers were on average a fifth narrower than tunnelling spectra give on a substrate (which itself narrows them), and the ionisation energies of three dichalcogenides were within 0.15 eV of the usual values on a substrate, so that with the narrow gaps their affinities came out 0.4 to 0.6 eV too large, while wide-gap BN's ionisation energy was 1.5 eV too small. Those tests were all without HSE06."}, "notes": ["X lies along the layer's a, and Y along its b.", "Here k is in the reciprocal vectors of the layer's cell.", "The layer's values leave out spin–orbit coupling.", "The shortest contact between the crystal's layers is Se–Se.", "The layer was relaxed with about 14 Å of vacuum between its images, keeping its symmetry, and wasn't tested for distortions or unstable vibrations. Its cell is converged to about 0.3% by its stress, with any steps made between relaxations in fixed cells.", "The space group and the ground state are the bulk crystal's, as are the sizes of the errors in the later notes, though their warnings about the method hold for the layer too.", "The remaining notes are on the crystal's structure and ground state.", "r²SCAN+rVV10 puts Cu's and Ag's filled d levels too high, so such a compound's gap is typically 0.6 to 1.1 eV too narrow, and can close."], "caution": "Some of these results are doubtful; see the notes after them.", "structure": {"free_layer": {"layer_group_in_its_standard_setting": "p2_1/b11", "cell": {"a": 5.582, "b": 6.47, "gamma": 90.0}, "columns": ["element", "x", "y", "height_Å"], "atoms": [["Cu", 0.1628, 0.9262, -1.995], ["Cu", 0.3372, 0.4262, -1.995], ["Cu", 0.6628, 0.5738, 1.995], ["Cu", 0.8372, 0.0738, 1.995], ["P", 0.698, 0.284, -1.559], ["P", 0.802, 0.784, -1.559], ["P", 0.6963, 0.0197, -0.076], ["P", 0.8037, 0.5197, -0.076], ["P", 0.1963, 0.4803, 0.076], ["P", 0.3037, 0.9802, 0.076], ["P", 0.198, 0.216, 1.559], ["P", 0.302, 0.716, 1.559], ["Se", 0.0098, 0.2451, -3.018], ["Se", 0.4902, 0.7451, -3.018], ["Se", 0.5098, 0.2549, 3.018], ["Se", 0.9902, 0.7549, 3.018]], "relaxed_in": "r²SCAN+rVV10"}, "bulk_crystal": {"cell": {"a": 5.596, "b": 6.492, "c": 16.638}, "sites": [["Cu", "8c", 0.1613, 0.0742, 0.1205], ["P", "8c", 0.1975, 0.7161, 0.4072], ["P", "8c", 0.1959, 0.52, 0.996], ["Se", "8c", 0.0095, 0.7447, 0.6807]], "relaxed_in": "r²SCAN+rVV10", "starting_structure": "a calculated one from the Materials Cloud three-dimensional crystals database, as copied in the data set Massive Atomic Diversity"}}, "values": {"exfoliation_energy_meV_per_Å2": 26.8, "exfoliation_energy_meV_per_atom": 61, "layer_band_gap_eV": 1.24, "layer_gap_is_direct": null, "layer_least_direct_gap_eV": 1.34, "layer_least_direct_gap_at": "a point 0.6 of the way from Γ to X", "layer_band_gap_hse06_eV": 1.93, "layer_ionisation_energy_eV": 5.49, "layer_electron_affinity_eV": 4.25, "layer_magnetic_order": "none", "layer_thickness_between_outermost_nuclei_Å": 6.04, "layer_strain_when_freed_percent": -0.3, "layer_spacing_in_the_crystal_Å": 8.32, "shortest_contact_between_layers_Å": 3.63}, "ground_state": {"method": "r²SCAN+rVV10", "program": "dft", "energy_above_hull_meV_per_atom": 0, "magnetic_order": "none"}, "notes_on_the_results": {"notes": ["The layer's gap comes out indirect, with its valence top at a point near k = (0.43, 0.35) and its conduction bottom at a point 0.2 of the way from Γ to Y, but by under 0.1 eV, too little for the method to settle.", "In HSE06, by the DFT code, at the same positions and without spin–orbit coupling, the layer's gap is 1.93 eV, direct or nearly so. The crystal's gap in HSE06 is 1.46 eV."]}, "run_times": {"this_property": ["r²SCAN+rVV10 single point, 7 runs: from 8 s (16 atoms, 30 k-points, cell with vacuum) to 61 s (32 atoms, 90 k-points) on 16 vCPUs (AMD EPYC), summing to 4.5 min.", "r²SCAN+rVV10 single point (16 atoms, 16 k-points, cell with vacuum): 17 s on 4 vCPUs (AMD EPYC).", "r²SCAN+rVV10 relaxation in a fixed cell, 4 runs (16 atoms, 30 k-points, cell with vacuum): from 10 s (4 steps) to 16 s (5 steps) on 16 vCPUs (AMD EPYC), summing to 54 s.", "r²SCAN+rVV10 single point with band energies, 4 runs (16 atoms, 16 k-points, cell with vacuum): from 11 s (bands at 17 k-points) to 23 s (bands at 67 k-points) on 16 vCPUs (AMD EPYC), summing to 66 s.", "HSE06 single point with band energies, 2 runs: 49 s (16 atoms, 18 k-points, bands at 6 k-points) and 88 s (32 atoms, 30 k-points, bands at 4 k-points) on 32 vCPUs (AMD EPYC).", "Together these used 3.0 vCPU-hours."]}}